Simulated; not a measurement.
{"formula": "C6H6N10O10", "space_group": "P2_1/c", "property": "refractive index and optical absorption", "method": {"name": "r²SCAN+rVV10 by independent particles, moved to HSE06's gap, without excitons, local fields, phonons or spin–orbit coupling", "program": "dft", "known_error": "In our tests on three crystals of molecules or rare-gas atoms the refractive index was 6 to 9% too high, partly because their relaxed cells are denser than the measured ones."}, "notes": ["Local fields, which are strong in a molecule or a molecular ion, would lower the index most along its bonds, and can halve the birefringence, though they hardly changed a carbonate's.", "The onsets rest on HSE06's gap, which is too narrow in such crystals, and leave out excitons, which lower a real edge and so take back much of that error, or reverse it. In our two tests, that gap lay 0.3 and 0.4 eV above the measured edge of absorption.", "Coordinates of k are in the reciprocal axes of the conventional cell."], "caution": "The crystal's structure or ground state is in some doubt; see the notes after the results.", "values": {"refractive_index_at_long_wavelengths": 1.9, "electronic_permittivity": 3.59, "refractive_index_at_589_nm": 2.06, "refractive_index_at_589_nm_by_polarisation": {"at 17° from c": 1.8, "along b": 2.12, "at 26° from a": 2.22}, "birefringence_at_long_wavelengths": 0.318, "birefringence_at_589_nm": 0.427, "abbe_number": 5.0, "onset_of_direct_absorption_at_1_per_μm_eV": 2.9, "onset_above_band_gap_eV": 0.02, "onset_of_direct_absorption_at_10_per_μm_eV": 2.97, "direct_absorption_at_589_nm_per_μm": 0, "efficiency_of_an_ideal_solar_cell_0.5_μm_thick_by_direct_absorption_percent": 5.6}, "structure": {"cell": {"a": 9.129, "b": 5.714, "c": 13.012, "beta": 98.43}, "sites": [["C", "4e", 0.1217, 0.2056, 0.0587], ["C", "4e", 0.1434, 0.0987, 0.6233], ["C", "4e", 0.294, 0.0473, 0.6283], ["H", "4e", 0.2852, 0.0077, 0.9883], ["H", "4e", 0.2733, 0.7049, 0.8872], ["H", "4e", 0.4404, 0.7367, 0.9331], ["O", "4e", 0.0732, 0.5546, 0.2694], ["O", "4e", 0.0907, 0.0287, 0.3689], ["O", "4e", 0.2985, 0.6867, 0.7007], ["O", "4e", 0.3392, 0.7246, 0.4435], ["O", "4e", 0.5072, 0.662, 0.171], ["N", "4e", 0.0084, 0.5901, 0.4729], ["N", "4e", 0.0347, -0.0036, 0.6783], ["N", "4e", 0.2559, 0.1535, 0.032], ["N", "4e", 0.3596, 0.198, 0.5721], ["N", "4e", 0.3736, 0.6562, 0.1706]], "relaxed_in": "r²SCAN+rVV10", "starting_structure": "a measured one from the Crystallography Open Database"}, "ground_state": {"method": "r²SCAN+rVV10", "program": "dft", "energy_above_hull_meV_per_atom": 642, "magnetic_order": "none"}, "notes_on_the_results": {"notes": ["Every transition is moved up by 0.93 eV, which makes the least direct gap 2.89 eV, as in HSE06. That is also its band gap, to within 0.02 eV.", "The transition across r²SCAN+rVV10's least direct gap, at a point near k = (0.49, 0.46, −0.02), is weak: its Kane energy 2|p|²/m is 0.01 eV, as a mean over polarisations. Several states lie at each end, and the Kane energy is summed over those at one end. The first transition at that point whose mean Kane energy is 1 eV or more lies 0.14 eV higher. But absorption is strong just above that gap, so the transition across the least direct gap doesn't describe the edge.", "Some polarisation reaches 1 per μm at 2.89 eV, and at 3.59 eV all of them do, a spread of 0.69 eV. The first polarisation lies along b and the last nearly perpendicular to the ab plane, 90° apart. In between, the strongest absorption falls back to 1.7 per μm, at 3.54 eV.", "Up to 10 eV, the mean ε₂, smoothed by 0.1 eV, has peaks of 5.2 at 3.1 eV, 3.2 at 5.7 eV, 1.2 at 7.6 eV and 1.2 at 9.2 eV.", "Sunlight (AM1.5G) offers 2.5 mA/cm² above the band gap of 2.88 eV, of which a film 500 nm thick on a mirror, with no reflection at its front, absorbs 2.3. With only the radiative loss of a perfect absorber with that gap, a film's efficiency would be 5.6%.", "The remaining notes are on the crystal's structure and ground state.", "Its volume ends 8% smaller than in the measured structure from which it began. The calculation leaves out thermal and zero-point expansion.", "In our tests on crystals of molecules, so narrow a gap in r²SCAN+rVV10 was typically 25 to 40% narrower than HSE06's, which may itself be too narrow."]}, "run_times": {"this_property": ["HSE06 single point with band energies (64 atoms, 18 k-points, bands at 8 k-points): 47 s on 32 vCPUs (Intel Xeon).", "r²SCAN+rVV10 single point with independent-particle optics (64 atoms, 24 k-points, 12-point k-mesh for the optics, 299 bands, k·p interpolation between the k-points): 20 s on 16 vCPUs (AMD EPYC).", "r²SCAN+rVV10 single point with independent-particle optics (64 atoms, 24 k-points, 1 k-point for the optics, 84 empty bands): 32 s on 16 vCPUs (Intel Xeon).", "Together these used 39 vCPU-minutes."]}}